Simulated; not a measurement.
{"formula": "CsHo3Te5", "space_group": "Pnma", "property": "Bader charges", "method": {"name": "r²SCAN+rVV10, with Bader's analysis of the density", "program": "our DFT code", "known_error": "In our tests on ten compounds of lanthanides with 4f in the core, our DFT code's charge on the lanthanide was 0.03 to 0.08 e higher than VASP's, and no other element's differed by more."}, "notes": ["Sites are numbered by element in the order of the structure's list, and are given only where an element's atoms differ by 0.05 e or more.", "A Bader charge is not an oxidation state: in a salt it's usually smaller, and in an alloy it also counts how the atoms share the space.", "Our own script averages the atoms' charges, and gives any maximum of the density on a bond between two like atoms of a non-metal or metalloid to those atoms.", "The values leave out spin–orbit coupling.", "The remaining notes are on the crystal's structure and ground state.", "Ho is calculated as trivalent, with its 4f electrons held in the core, so their moment and levels are left out. Its PAW file is pslibrary's, regenerated with an added f projector that was set by agreement with VASP.", "Without spin–orbit coupling, a narrow gap in r²SCAN+rVV10 of a compound of Sb, Te, Hg or Tl can be too wide as well as too narrow.", "With spin–orbit coupling a gap in r²SCAN+rVV10 is usually too narrow, so it needn't be nearer the real one than the gap without.", "The ground state's values with spin–orbit coupling are our DFT code's without it, plus the changes that VASP finds in r²SCAN, since our DFT code can't add it with our PAW files that hold 4f electrons in the core."], "caution": "The crystal's structure or ground state is in some doubt; see the notes after the results.", "values": {"mean_charges_e": {"Cs": 0.8, "Ho": 1.78, "Te": -1.22}, "charges_of_unlike_sites_e": {"Te1": -1.25, "Te2": -1.23, "Te3": -1.17, "Te4": -1.27, "Te5": -1.2}, "mean_basin_volumes_Å3": {"Cs": 40.8, "Ho": 17.3, "Te": 46.7}}, "structure": {"cell": {"a": 23.736, "b": 4.359, "c": 12.832}, "sites": [["Cs", "4c", 0.086, 0.25, 0.1387], ["Ho", "4c", 0.1763, 0.25, 0.7974], ["Ho", "4c", 0.196, 0.25, 0.4498], ["Ho", "4c", 0.4444, 0.25, 0.1097], ["Te", "4c", 0.048, 0.25, 0.7758], ["Te", "4c", 0.068, 0.25, 0.4415], ["Te", "4c", 0.3041, 0.25, 0.7903], ["Te", "4c", 0.3146, 0.25, 0.1232], ["Te", "4c", 0.3231, 0.25, 0.4583]], "relaxed_in": "r²SCAN+rVV10", "starting_structure": "a calculated one from the Materials Project"}, "ground_state": {"method": "r²SCAN+rVV10", "program": "our DFT code", "energy_above_hull_meV_per_atom": 0, "magnetic_order_without_4f_moments": "none"}, "notes_on_the_results": {"notes": ["The remaining notes are on the crystal's structure and ground state.", "The ground state's band edges weren't searched for again with spin–orbit coupling, so its gap with that may be too wide."]}, "run_times": {"this_property": ["Our DFT code, r²SCAN+rVV10 single point with Bader charges (36 atoms, 42 k-points): 68 s on 16 vCPUs (AMD EPYC)."]}}